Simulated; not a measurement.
{"material": "amorphous Ta₀.₉Al₀.₁O₂.₄ on Si", "family": "amorphous insulators on silicon, germanium and other cubic channels", "design": {"channel": "Si", "host": "Ta", "guest": "Al", "share": 0.1, "nitrogen": 0}, "what": "one periodic stack of amorphous Ta₀.₉Al₀.₁O₂.₄ and Si(001), with two interfaces", "formula": "Al3Ta29O93Si88", "method": "A stack is periodic, with two abrupt interfaces on Si(001), and has no native oxide, interlayer, hydrogen or fixed charge. The insulator has just enough extra anions to take the electrons of the faces' cut bonds. The insulator was melted and quenched between the faces by the learned potential PET-MAD, with every mass set to 25 u, under restraints that keep the channel whole, its back bonds free of anions, the anions apart and the film unpolarised. Then r²SCAN relaxed it for up to about eight steps at one k-point, with the channel's inner planes held, and lined up the two sides by the potentials at their atoms. The insulator's edges are medians over 6 cells of the glass alone, which PET-MAD quenched and r²SCAN relaxed. They are from PBE0 with 1/ε∞ of exact exchange, in one snapshot of PET-MAD's zero-point and 300 K vibrations. The channel's edges are HSE06's at r²SCAN's lattice, with the valence edge raised as spin–orbit coupling raises r²SCAN's. The code is our DFT code, but for the channel's lattice and spin–orbit shift and the glass's ε∞, which are VASP's.", "check_against_measurements": {"summary": "This method failed its check, against internal photoemission from one group on 12 channels and photoemission from seven groups on silicon. Between channels, a change in the insulator's conduction edge over the channel's valence edge was 0.68 eV off (root mean square), where 0.5 was allowed and predicting no change gives 0.70. A change of insulator was 0.69 eV off for electrons, against 0.64, and 0.87 for holes, against 0.92. Without silica, both were about twice as far off as predicting no change. Against internal photoemission, the conduction edges of insulators other than silica lay 0.5 eV too low on silicon, on average, and 0.5 eV too high on germanium. Barriers for holes were 0.7 eV too high on average, and Al₂O₃'s and HfO₂'s on silicon 0.9 to 2.3 eV too high. Nine of the alloy channels weren't compared, SiGe among them. The channel's gap, which the barrier for electrons subtracts, is unchecked, as are the density, the permittivity and the bonds.", "properties": {}}, "caveats": ["The potential feels no long-range field, and it sets where the ions near the interface end up, and so the interface's dipole. Melting eight pairs again in r²SCAN moved their mean barriers by up to 0.7 eV, and the standard errors leave that out.", "A stack has a gap if r²SCAN gives it over 0.3 eV at its one k-point. The others are averaged in, and the mean is unsound if they are the majority.", "By our own rule, a cell is partly crystallised if its cations' strongest Bragg peak is over half a perfect crystal's. Glassy ones have 0.15 to 0.4 of it, and some lie between.", "The hybrid's gaps of these glasses can miss those of real films by about 2 eV either way. Silica's is 9.9 eV against a measured 8.9 (Afanas'ev and Stesmans, 2000)."], "against_photoemission": "This very pair wasn't compared. In the check's Ta₂O₅ on Si, the barrier for holes is 0.53 eV above one group's measured value. This design may miss by another amount.", "this_stack": {"electron_barrier_ev": 0.933, "hole_barrier_ev": 3.697, "r2scan_gap_at_one_k_point_ev": 1.059}, "mean_of_all_stacks": {"electron_barrier_ev": 0.734, "hole_barrier_ev": 3.897, "percent_with_a_gap": 90.0}, "partly_crystallised": false, "strongest_bragg_peak_of_the_cations": 0.28, "mean_atom_of_the_channel_faces": {"bonds_to_insulator_anions": 2.0, "bonds_to_insulator_cations": 0.0, "bonds_along_the_face": 0.0, "share_with_under_four_bonds": 0.0}, "largest_force_left_ev_angstrom": 0.069, "quench_ps": 13.8, "structure_from_learned_potential": {"lattice_angstrom": [[10.88, 0.0, 0.0], [0.0, 10.88, 0.0], [0.0, 0.0, 30.896]], "sites_fractional": [["Si", 0.0234, 0.0241, 0.4407], ["Si", 0.2344, 0.2219, 0.4399], ["Si", 0.0296, 0.5198, 0.4443], ["Si", 0.2331, 0.7287, 0.4436], ["Si", 0.5139, 0.0053, 0.4294], ["Si", 0.7286, 0.2038, 0.4422], ["Si", 0.5161, 0.5336, 0.4465], ["Si", 0.7196, 0.7442, 0.4431], ["Si", 0.1285, 0.3739, 0.3985], ["Si", 0.3663, 0.1189, 0.3926], ["Si", 0.1252, 0.8723, 0.3993], ["Si", 0.3764, 0.626, 0.3976], ["Si", 0.6272, 0.3778, 0.4057], ["Si", 0.8803, 0.1242, 0.3951], ["Si", 0.6278, 0.8671, 0.3896], ["Si", 0.8738, 0.627, 0.4035], ["Si", 0.001, 0.2549, 0.3525], ["Si", 0.2443, 0.9926, 0.3511], ["Si", 0.9961, 0.7491, 0.3551], ["Si", 0.2517, 0.499, 0.3533], ["Si", 0.5013, 0.2544, 0.3551], ["Si", 0.7545, 0.0002, 0.3507], ["Si", 0.4949, 0.7461, 0.3503], ["Si", 0.7513, 0.4983, 0.3568], ["Si", 0.125, 0.125, 0.3081], ["Si", 0.375, 0.375, 0.3081], ["Si", 0.125, 0.625, 0.3081], ["Si", 0.375, 0.875, 0.3081], ["Si", 0.625, 0.125, 0.3081], ["Si", 0.875, 0.375, 0.3081], ["Si", 0.625, 0.625, 0.3081], ["Si", 0.875, 0.875, 0.3081], ["Si", 0.0, 0.0, 0.2641], ["Si", 0.25, 0.25, 0.2641], ["Si", 0.0, 0.5, 0.2641], ["Si", 0.25, 0.75, 0.2641], ["Si", 0.5, 0.0, 0.2641], ["Si", 0.75, 0.25, 0.2641], ["Si", 0.5, 0.5, 0.2641], ["Si", 0.75, 0.75, 0.2641], ["Si", 0.125, 0.375, 0.2201], ["Si", 0.375, 0.125, 0.2201], ["Si", 0.125, 0.875, 0.2201], ["Si", 0.375, 0.625, 0.2201], ["Si", 0.625, 0.375, 0.2201], ["Si", 0.875, 0.125, 0.2201], ["Si", 0.625, 0.875, 0.2201], ["Si", 0.875, 0.625, 0.2201], ["Si", 0.0, 0.25, 0.1761], ["Si", 0.25, 0.0, 0.1761], ["Si", 0.0, 0.75, 0.1761], ["Si", 0.25, 0.5, 0.1761], ["Si", 0.5, 0.25, 0.1761], ["Si", 0.75, 0.0, 0.1761], ["Si", 0.5, 0.75, 0.1761], ["Si", 0.75, 0.5, 0.1761], ["Si", 0.125, 0.125, 0.1321], ["Si", 0.375, 0.375, 0.1321], ["Si", 0.125, 0.625, 0.1321], ["Si", 0.375, 0.875, 0.1321], ["Si", 0.625, 0.125, 0.1321], ["Si", 0.875, 0.375, 0.1321], ["Si", 0.625, 0.625, 0.1321], ["Si", 0.875, 0.875, 0.1321], ["Si", 0.9929, 0.0069, 0.0886], ["Si", 0.2521, 0.2445, 0.0876], ["Si", 0.0048, 0.4988, 0.0878], ["Si", 0.2377, 0.7582, 0.0888], ["Si", 0.5003, 0.9999, 0.0864], ["Si", 0.7424, 0.2549, 0.0888], ["Si", 0.497, 0.507, 0.0886], ["Si", 0.748, 0.7486, 0.0868], ["Si", 0.1165, 0.3571, 0.0443], ["Si", 0.3801, 0.1276, 0.0408], ["Si", 0.1177, 0.8891, 0.0436], ["Si", 0.3577, 0.6259, 0.0479], ["Si", 0.6277, 0.3891, 0.0445], ["Si", 0.8532, 0.1191, 0.0457], ["Si", 0.6133, 0.8643, 0.0414], ["Si", 0.8891, 0.635, 0.0443], ["Si", 0.9631, 0.2506, 0.0016], ["Si", 0.2609, 0.9892, 0.9981], ["Si", 0.9729, 0.7941, 0.9974], ["Si", 0.2609, 0.4724, 0.0071], ["Si", 0.4861, 0.2851, 0.0011], ["Si", 0.7453, 0.9817, 0.9981], ["Si", 0.4505, 0.7656, 0.0016], ["Si", 0.7891, 0.4853, 0.0048], ["Ta", 0.4085, 0.8684, 0.5234], ["O", 0.6744, 0.861, 0.7245], ["Ta", 0.5622, 0.6052, 0.7898], ["O", 0.1933, 0.4322, 0.7436], ["Ta", 0.793, 0.9895, 0.5129], ["O", 0.0303, 0.5506, 0.6778], ["O", 0.8251, 0.6413, 0.6774], ["Ta", 0.8826, 0.4517, 0.6543], ["O", 0.208, 0.3257, 0.653], ["O", 0.9988, 0.8504, 0.6821], ["O", 0.7296, 0.4474, 0.6262], ["O", 0.6884, 0.2953, 0.7736], ["O", 0.7289, 0.6151, 0.8257], ["Ta", 0.8724, 0.0437, 0.8492], ["O", 0.5476, 0.2591, 0.9535], ["Ta", 0.3354, 0.9704, 0.8548], ["Ta", 0.7776, 0.5619, 0.8989], ["O", 0.8884, 0.7195, 0.7559], ["Ta", 0.8788, 0.71, 0.8174], ["O", 0.1631, 0.2905, 0.922], ["O", 0.5331, 0.0169, 0.6402], ["O", 0.3971, 0.258, 0.76], ["O", 0.641, 0.9609, 0.5493], ["O", 0.7681, 0.3977, 0.5432], ["O", 0.0573, 0.7763, 0.8278], ["O", 0.9234, 0.2879, 0.6391], ["O", 0.5249, 0.6836, 0.6591], ["O", 0.6685, 0.043, 0.9581], ["O", 0.3957, 0.6201, 0.7654], ["O", 0.1385, 0.6995, 0.7459], ["O", 0.0428, 0.7608, 0.9524], ["O", 0.4509, 0.7554, 0.5695], ["Ta", 0.3733, 0.9996, 0.6725], ["O", 0.7283, 0.0864, 0.8774], ["Ta", 0.2637, 0.2909, 0.7129], ["O", 0.8576, 0.8862, 0.9849], ["O", 0.5287, 0.4313, 0.8042], ["O", 0.1418, 0.1786, 0.7239], ["Ta", 0.0528, 0.021, 0.7065], ["O", 0.4356, 0.9152, 0.7221], ["Al", 0.394, 0.3592, 0.5154], ["O", 0.988, 0.456, 0.4907], ["O", 0.4793, 0.602, 0.8537], ["Ta", 0.6381, 0.3343, 0.5839], ["O", 0.0536, 0.9461, 0.7609], ["O", 0.4431, 0.0631, 0.9038], ["O", 0.1554, 0.403, 0.8476], ["O", 0.0573, 0.069, 0.6405], ["O", 0.975, 0.2324, 0.5581], ["O", 0.4393, 0.4939, 0.4884], ["O", 0.2242, 0.0973, 0.866], ["Ta", 0.9278, 0.1325, 0.6118], ["O", 0.9797, 0.1975, 0.8643], ["Ta", 0.3283, 0.4043, 0.6188], ["O", 0.9124, 0.6842, 0.8818], ["O", 0.2808, 0.8901, 0.8045], ["O", 0.1962, 0.0434, 0.955], ["Al", 0.5127, 0.4218, 0.8618], ["Ta", 0.6765, 0.9892, 0.6102], ["O", 0.7015, 0.8296, 0.6338], ["O", 0.359, 0.878, 0.9871], ["O", 0.8749, 0.3689, 0.9911], ["O", 0.3125, 0.2714, 0.4794], ["Ta", 0.8419, 0.2445, 0.7496], ["Ta", 0.0866, 0.7628, 0.892], ["O", 0.4656, 0.8577, 0.8771], ["O", 0.5361, 0.3114, 0.5367], ["O", 0.9686, 0.3116, 0.7818], ["Ta", 0.552, 0.9325, 0.7647], ["O", 0.8075, 0.0487, 0.6453], ["Ta", 0.9912, 0.3899, 0.8357], ["O", 0.8913, 0.4324, 0.8849], ["Ta", 0.586, 0.1384, 0.9115], ["Ta", 0.992, 0.6979, 0.7071], ["O", 0.4937, 0.9369, 0.4753], ["Ta", 0.2825, 0.5744, 0.7239], ["O", 0.6082, 0.1178, 0.438], ["O", 0.6181, 0.6414, 0.4597], ["O", 0.3747, 0.382, 0.9932], ["O", 0.7704, 0.5584, 0.9592], ["O", 0.3662, 0.4559, 0.6896], ["O", 0.2899, 0.783, 0.4886], ["O", 0.2995, 0.361, 0.5624], ["O", 0.2038, 0.5188, 0.9617], ["O", 0.4715, 0.0434, 0.8123], ["O", 0.95, 0.9773, 0.4834], ["O", 0.3074, 0.5725, 0.6063], ["Ta", 0.2213, 0.445, 0.9051], ["O", 0.6326, 0.6158, 0.7355], ["O", 0.0016, 0.9754, 0.8902], ["O", 0.7537, 0.8361, 0.4836], ["O", 0.562, 0.7873, 0.7982], ["O", 0.3672, 0.1679, 0.6807], ["O", 0.3321, 0.9902, 0.5465], ["O", 0.2287, 0.8594, 0.889], ["O", 0.7714, 0.1531, 0.4916], ["O", 0.1668, 0.6138, 0.8885], ["O", 0.3826, 0.4182, 0.8955], ["Ta", 0.5196, 0.7136, 0.8974], ["O", 0.1312, 0.6243, 0.4577], ["O", 0.8414, 0.3812, 0.709], ["O", 0.3303, 0.8827, 0.6285], ["O", 0.6995, 0.1808, 0.5934], ["O", 0.4955, 0.3603, 0.6204], ["O", 0.1263, 0.1256, 0.4556], ["O", 0.8678, 0.0026, 0.5673], ["O", 0.8438, 0.114, 0.7966], ["O", 0.5467, 0.2514, 0.8568], ["O", 0.4758, 0.6903, 0.9562], ["Al", 0.1451, 0.8306, 0.7834], ["O", 0.9053, 0.1197, 0.7144], ["Ta", 0.0955, 0.1254, 0.9108], ["Ta", 0.5368, 0.2218, 0.7918], ["Ta", 0.6772, 0.7302, 0.6852], ["O", 0.6855, 0.7248, 0.9014], ["O", 0.2185, 0.9704, 0.6964], ["O", 0.2806, 0.6891, 0.6782], ["O", 0.6161, 0.0925, 0.7552], ["Ta", 0.3841, 0.7184, 0.6263], ["O", 0.9642, 0.5448, 0.8129], ["Ta", 0.9356, 0.3939, 0.5454], ["O", 0.9662, 0.4873, 0.5935], ["O", 0.6381, 0.4673, 0.8933], ["O", 0.9848, 0.1716, 0.9579], ["O", 0.8331, 0.8785, 0.8297]]}, "structure_after_r2scan": {"lattice_angstrom": [[10.88, 0.0, 0.0], [0.0, 10.88, 0.0], [0.0, 0.0, 30.896]], "sites_fractional": [["Si", 0.028, 0.0245, 0.4385], ["Si", 0.2369, 0.2242, 0.4385], ["Si", 0.028, 0.5184, 0.4406], ["Si", 0.2311, 0.7259, 0.4396], ["Si", 0.513, 0.0074, 0.43], ["Si", 0.7292, 0.2024, 0.4407], ["Si", 0.5204, 0.5338, 0.4451], ["Si", 0.7216, 0.7454, 0.4417], ["Si", 0.1294, 0.3733, 0.3971], ["Si", 0.3683, 0.1202, 0.3922], ["Si", 0.1266, 0.873, 0.3975], ["Si", 0.3792, 0.6247, 0.3967], ["Si", 0.6298, 0.3781, 0.4049], ["Si", 0.8803, 0.1227, 0.3944], ["Si", 0.6263, 0.8692, 0.3901], ["Si", 0.8732, 0.628, 0.4022], ["Si", 0.0013, 0.2539, 0.3518], ["Si", 0.2463, 0.9943, 0.3504], ["Si", 0.9966, 0.7494, 0.354], ["Si", 0.2525, 0.4993, 0.3525], ["Si", 0.503, 0.2544, 0.3546], ["Si", 0.7536, 0.9995, 0.3504], ["Si", 0.4958, 0.7471, 0.35], ["Si", 0.7513, 0.4992, 0.3558], ["Si", 0.125, 0.125, 0.3081], ["Si", 0.375, 0.375, 0.3081], ["Si", 0.125, 0.625, 0.3081], ["Si", 0.375, 0.875, 0.3081], ["Si", 0.625, 0.125, 0.3081], ["Si", 0.875, 0.375, 0.3081], ["Si", 0.625, 0.625, 0.3081], ["Si", 0.875, 0.875, 0.3081], ["Si", 0.0, 0.0, 0.2641], ["Si", 0.25, 0.25, 0.2641], ["Si", 0.0, 0.5, 0.2641], ["Si", 0.25, 0.75, 0.2641], ["Si", 0.5, 0.0, 0.2641], ["Si", 0.75, 0.25, 0.2641], ["Si", 0.5, 0.5, 0.2641], ["Si", 0.75, 0.75, 0.2641], ["Si", 0.125, 0.375, 0.2201], ["Si", 0.375, 0.125, 0.2201], ["Si", 0.125, 0.875, 0.2201], ["Si", 0.375, 0.625, 0.2201], ["Si", 0.625, 0.375, 0.2201], ["Si", 0.875, 0.125, 0.2201], ["Si", 0.625, 0.875, 0.2201], ["Si", 0.875, 0.625, 0.2201], ["Si", 0.0, 0.25, 0.1761], ["Si", 0.25, 0.0, 0.1761], ["Si", 0.0, 0.75, 0.1761], ["Si", 0.25, 0.5, 0.1761], ["Si", 0.5, 0.25, 0.1761], ["Si", 0.75, 0.0, 0.1761], ["Si", 0.5, 0.75, 0.1761], ["Si", 0.75, 0.5, 0.1761], ["Si", 0.125, 0.125, 0.1321], ["Si", 0.375, 0.375, 0.1321], ["Si", 0.125, 0.625, 0.1321], ["Si", 0.375, 0.875, 0.1321], ["Si", 0.625, 0.125, 0.1321], ["Si", 0.875, 0.375, 0.1321], ["Si", 0.625, 0.625, 0.1321], ["Si", 0.875, 0.875, 0.1321], ["Si", 0.9952, 0.0052, 0.0883], ["Si", 0.2537, 0.2436, 0.0875], ["Si", 0.0064, 0.4981, 0.0879], ["Si", 0.241, 0.7554, 0.0884], ["Si", 0.5023, 0.9985, 0.0863], ["Si", 0.7452, 0.2527, 0.0883], ["Si", 0.4992, 0.5054, 0.0884], ["Si", 0.7498, 0.748, 0.0867], ["Si", 0.1198, 0.3581, 0.0441], ["Si", 0.3839, 0.1275, 0.0404], ["Si", 0.1221, 0.8881, 0.0433], ["Si", 0.3622, 0.6244, 0.0467], ["Si", 0.6308, 0.3884, 0.044], ["Si", 0.8583, 0.1186, 0.0446], ["Si", 0.617, 0.8642, 0.0407], ["Si", 0.8927, 0.6352, 0.0441], ["Si", 0.9689, 0.2517, 0.0012], ["Si", 0.2677, 0.9874, 0.9985], ["Si", 0.979, 0.7934, 0.9971], ["Si", 0.2655, 0.4702, 0.0064], ["Si", 0.4899, 0.285, 0.0008], ["Si", 0.7522, 0.9792, 0.9978], ["Si", 0.4559, 0.7647, 0.0007], ["Si", 0.7946, 0.4834, 0.0053], ["Ta", 0.3928, 0.867, 0.5207], ["O", 0.6911, 0.865, 0.7219], ["Ta", 0.5799, 0.6094, 0.7875], ["O", 0.211, 0.435, 0.7428], ["Ta", 0.8062, 0.9904, 0.5113], ["O", 0.048, 0.5539, 0.6762], ["O", 0.8427, 0.6433, 0.6761], ["Ta", 0.8999, 0.4533, 0.6522], ["O", 0.2199, 0.3314, 0.6529], ["O", 0.0175, 0.8532, 0.6805], ["O", 0.7467, 0.4474, 0.6254], ["O", 0.7085, 0.3016, 0.7735], ["O", 0.7428, 0.6186, 0.8215], ["Ta", 0.8871, 0.0479, 0.8488], ["O", 0.5559, 0.2584, 0.9533], ["Ta", 0.3501, 0.9716, 0.8535], ["Ta", 0.7925, 0.5645, 0.8998], ["O", 0.9054, 0.7233, 0.7547], ["Ta", 0.8921, 0.7141, 0.8162], ["O", 0.1816, 0.2895, 0.9197], ["O", 0.5536, 0.0126, 0.6398], ["O", 0.4181, 0.2612, 0.7568], ["O", 0.6583, 0.963, 0.5494], ["O", 0.7755, 0.4004, 0.5416], ["O", 0.0709, 0.7788, 0.8269], ["O", 0.9462, 0.2901, 0.6373], ["O", 0.542, 0.6959, 0.6553], ["O", 0.6798, 0.0401, 0.956], ["O", 0.4119, 0.6249, 0.7634], ["O", 0.1534, 0.7019, 0.7452], ["O", 0.0506, 0.7637, 0.9514], ["O", 0.4497, 0.7603, 0.5666], ["Ta", 0.393, 0.0072, 0.6712], ["O", 0.7418, 0.0953, 0.8753], ["Ta", 0.2804, 0.2962, 0.7118], ["O", 0.8637, 0.8843, 0.9831], ["O", 0.5439, 0.4336, 0.8025], ["O", 0.1624, 0.1807, 0.7233], ["Ta", 0.0735, 0.0227, 0.7052], ["O", 0.4555, 0.9282, 0.7219], ["Al", 0.4, 0.358, 0.5139], ["O", 0.9909, 0.4563, 0.4879], ["O", 0.494, 0.6058, 0.8507], ["Ta", 0.647, 0.3379, 0.5817], ["O", 0.072, 0.9478, 0.7594], ["O", 0.4575, 0.0645, 0.9017], ["O", 0.1683, 0.4077, 0.847], ["O", 0.0812, 0.0694, 0.6389], ["O", 0.987, 0.2363, 0.5559], ["O", 0.445, 0.4924, 0.4872], ["O", 0.2375, 0.0961, 0.8648], ["Ta", 0.9525, 0.1347, 0.61], ["O", 0.9944, 0.1987, 0.8636], ["Ta", 0.3389, 0.4113, 0.6179], ["O", 0.9248, 0.6851, 0.8802], ["O", 0.2967, 0.8921, 0.8029], ["O", 0.2064, 0.0421, 0.9542], ["Al", 0.5259, 0.4277, 0.8602], ["Ta", 0.698, 0.9927, 0.6087], ["O", 0.7304, 0.8331, 0.6322], ["O", 0.3634, 0.8758, 0.9854], ["O", 0.8782, 0.3673, 0.9889], ["O", 0.3141, 0.2715, 0.4789], ["Ta", 0.8591, 0.2457, 0.7485], ["Ta", 0.099, 0.7669, 0.8916], ["O", 0.4824, 0.8584, 0.8745], ["O", 0.5422, 0.3098, 0.5358], ["O", 0.9847, 0.3146, 0.7807], ["Ta", 0.5724, 0.9403, 0.7643], ["O", 0.8275, 0.0606, 0.6435], ["Ta", 0.0048, 0.3935, 0.8349], ["O", 0.9033, 0.434, 0.8837], ["Ta", 0.5995, 0.1401, 0.9114], ["Ta", 0.0081, 0.7009, 0.7055], ["O", 0.4857, 0.9402, 0.476], ["Ta", 0.297, 0.5803, 0.7228], ["O", 0.6051, 0.1205, 0.4411], ["O", 0.6209, 0.6427, 0.4589], ["O", 0.3784, 0.3806, 0.99], ["O", 0.7812, 0.56, 0.9592], ["O", 0.3805, 0.4627, 0.6879], ["O", 0.2811, 0.7775, 0.486], ["O", 0.309, 0.3643, 0.5619], ["O", 0.207, 0.5181, 0.961], ["O", 0.4867, 0.0479, 0.8103], ["O", 0.9615, 0.974, 0.4824], ["O", 0.3163, 0.5786, 0.6058], ["Ta", 0.2348, 0.4483, 0.9047], ["O", 0.6481, 0.6199, 0.7329], ["O", 0.0164, 0.9758, 0.8886], ["O", 0.7588, 0.84, 0.4814], ["O", 0.5795, 0.7903, 0.7955], ["O", 0.3847, 0.1755, 0.6767], ["O", 0.3086, 0.9831, 0.5443], ["O", 0.2438, 0.86, 0.8875], ["O", 0.7807, 0.1518, 0.4896], ["O", 0.178, 0.6173, 0.888], ["O", 0.3968, 0.4276, 0.8944], ["Ta", 0.5323, 0.714, 0.8961], ["O", 0.1297, 0.6224, 0.4536], ["O", 0.8596, 0.3794, 0.707], ["O", 0.3448, 0.8899, 0.6279], ["O", 0.701, 0.1841, 0.593], ["O", 0.5076, 0.3754, 0.6185], ["O", 0.1281, 0.1281, 0.4537], ["O", 0.8817, 0.0082, 0.5664], ["O", 0.8655, 0.1148, 0.7954], ["O", 0.5581, 0.2569, 0.8556], ["O", 0.4853, 0.692, 0.9546], ["Al", 0.1603, 0.8316, 0.7828], ["O", 0.9268, 0.1223, 0.7132], ["Ta", 0.1098, 0.1275, 0.9109], ["Ta", 0.5549, 0.2291, 0.791], ["Ta", 0.6949, 0.7352, 0.6829], ["O", 0.6984, 0.7253, 0.8994], ["O", 0.2393, 0.9743, 0.6962], ["O", 0.2954, 0.6964, 0.6775], ["O", 0.641, 0.0988, 0.7556], ["Ta", 0.3957, 0.7257, 0.6249], ["O", 0.9785, 0.5474, 0.8118], ["Ta", 0.9439, 0.3968, 0.543], ["O", 0.9767, 0.4899, 0.5912], ["O", 0.652, 0.4732, 0.8915], ["O", 0.9975, 0.1769, 0.9567], ["O", 0.845, 0.8811, 0.8284]]}, "definitions": "The barrier for holes is the channel's valence edge less the insulator's, and that for electrons is the insulator's conduction edge less the channel's. By our own rule, the glass's valence edge passes over one filled level for every 20 anions, which in oxides usually puts it 0.2 to 0.7 eV under the highest, and with nitrogen can put it further. Its conduction edge passes over up to as many empty levels that are spread over fewer than ten atoms.", "run_times": ["r²SCAN and HSE06 on the channel's crystal in our DFT code (8 atoms): 26 s on 16 vCPUs (Intel Xeon).", "melt, quench and vibrations of the glass with PET-MAD, 6 runs (102 atoms): 797 to 1,451 s each on 4 vCPUs (AMD EPYC, Intel Xeon).", "r²SCAN relaxation of the glass in our DFT code, 6 runs (102 atoms): 92 to 294 s each on 16 vCPUs (AMD EPYC).", "levels of the glass in our DFT code, once with HSE06 and twice with dielectric-dependent PBE0, 6 runs (102 atoms): 207 to 438 s each on 16 vCPUs (AMD EPYC, Intel Xeon).", "melt and quench of the insulator on the channel with PET-MAD, 10 runs (213 atoms): 457 to 1,401 s each on 16 vCPUs (AMD EPYC, Intel Xeon).", "r²SCAN relaxation of the stack in our DFT code, 10 runs (213 atoms): 95 to 152 s each on 16 vCPUs (AMD EPYC, Intel Xeon)."]}